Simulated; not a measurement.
{"material": "Al0.75Sc0.25N with Zr on 18.8% of the cation sites and compensating vacancies on 6.25% of the cation sites, stress-free", "series": ["Wurtzites with 9 Zr on cation sites and 3 cation vacancies, in a cell of 48 formula units, stress-free: the host changes", "Al0.75Sc0.25N with 9 X on cation sites and 3 cation vacancies, in a cell of 48 formula units, stress-free: the element X changes", "Al0.75Sc0.25N with 3n Zr on cation sites and n cation vacancies, in a cell of 48 formula units, stress-free: the number n changes"], "method": "Plane-wave PAW DFT in our DFT code, with static nuclei, in a neutral periodic cell of 48 formula units, Al24Sc12Zr9N48. Structures were searched with the learned potential PET-MAD, which also proposed the steps, and relaxed on r²SCAN+rVV10's forces at the k-point (¼, ¼, ¼). Values in r²SCAN, PBEsol and LDA are each relaxed again in that functional, on its own lattice, and HSE06's are single points on the r²SCAN+rVV10 structures. Energies, gaps and charges are taken on four k-points that include Γ, after a search for lower electronic states, which also tries spin in the main method, and in the others if the gap is narrow. A gap is between the last filled and the first empty level there, a defect's included. The smooth cutoff is centred at 570 eV, or 510 eV in HSE06. The cell's size and c/a are free, and it keeps its hexagonal shape. The cations are in one fixed quasi-random arrangement. Coordinations are Hoppe's effective ones, with their weighted bond lengths. The dopants' and vacancies' sites aren't searched again in the reversed state, so it can differ in energy.", "known_errors": ["The checks against measurements give mean differences, for r²SCAN+rVV10 unless another method is named. Our marks were set beforehand. A value's is in brackets, and changes between compositions or stresses have to be within 50% of their size, with 80% going the right way.", "The polarisation, against the remanent one of AlScN, AlBN, AlYN, AlGdN, GaScN and ZnMgO films: 7% off on 15 values (mark 10%); the changes are 37% off; 6 of 6 go the right way. This met our marks.", "The steepest slope of a uniform reversal's energy against its polarisation, in stress-free cells, against alloy films' coercive fields: 4.0 times as large on 9 values (mark 50%). This missed our marks. In clamped AlScN it's 6 times. Films switch by nuclei and moving walls.", "That slope's relative changes, against those of coercive fields: the changes are 39% off; 12 of 14 go the right way. This met our marks.", "Barriers have no measured values. Other dopants weren't checked, nor the effects of vacancies.", "VASP's r²SCAN+rVV10 differs by 1% on 6 barriers (of 228 meV per formula unit on average).", "In undoped crystals, on 24 barriers (of 409 meV per formula unit on average), the differences from the RPA are 3% for r²SCAN+rVV10, 4% for r²SCAN, 8% for PBEsol, 4% for LDA and 2% for HSE06.", "The free path is searched twice, the second time harder, and the lower sound one is kept. ", "Our DFT code warns that the Berry phases' mesh is coarse, but 2×2×4 k-points changed 7 polarisations by 0.2% at most.", "Another quasi-random arrangement of the dopants changed 12 uniform barriers by 4% on average, and 19 meV per formula unit at most."], "starting_state": {"r²SCAN+rVV10": {"a_A": 3.424, "c_A": 4.675, "c_over_a": 1.366, "mean_u": 0.4459, "least_and_most_buckling_of_a_column_A": [0.0, 0.45], "volume_per_cation_site_A3": 23.73, "by_element": {"Al": {"coordination": 3.9, "bond_A": 1.918, "bader_charge_e": 2.49}, "Zr": {"coordination": 4.5, "bond_A": 2.11, "bader_charge_e": 2.32}, "Sc": {"coordination": 4.3, "bond_A": 2.11, "bader_charge_e": 1.89}, "N": {"coordination": 3.6, "bond_A": 1.986, "bader_charge_e": -2.15}}}, "gap_eV": {"r²SCAN+rVV10": 2.24, "HSE06": 2.97}}, "uniform_reversal": {"by the layered hexagonal structure": {"motion": "Each buckled layer flattens, and buckles the other way.", "no_band_to_a_reversed_state": "In r²SCAN+rVV10 the reversed state had 4 of its 24 columns turn back. It ended with a mean buckling of 0.17 Å the reversed way, 4 columns flat, and its atoms 0.17 Å rms sideways from their sites."}}, "run_times": ["one route's r²SCAN+rVV10 relaxations and elastic bands in our DFT code, with starts and steps from PET-MAD (93 atoms): 300 s on 8 vCPUs (AMD EPYC).", "r²SCAN+rVV10 single points in our DFT code, with a search for lower electronic states and Bader charges (93 atoms): 410 s on 16 vCPUs (AMD EPYC).", "the phases, bands and saddle relaxed again in r²SCAN, in our DFT code, with steps from PET-MAD (93 atoms): 206 s on 8 vCPUs (AMD EPYC).", "r²SCAN single points in our DFT code, with a search for lower electronic states (93 atoms): 162 s on 16 vCPUs (Intel Xeon).", "the phases, bands and saddle relaxed again in PBEsol, in our DFT code, with steps from PET-MAD (93 atoms): 181 s on 8 vCPUs (AMD EPYC).", "PBEsol single points in our DFT code, with a search for lower electronic states (93 atoms): 104 s on 16 vCPUs (AMD EPYC).", "the phases, bands and saddle relaxed again in LDA, in our DFT code, with steps from PET-MAD (93 atoms): 162 s on 8 vCPUs (AMD EPYC).", "LDA single points in our DFT code, with a search for lower electronic states (93 atoms): 111 s on 16 vCPUs (AMD EPYC).", "HSE06 single points in our DFT code, with a search for lower electronic states (93 atoms): 54 s on one H200."]}